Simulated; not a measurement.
{"formula": "Ag2V4O11", "space_group": "C2/m", "property": "vacancy", "of": {"defect": "V vacancy", "charge": 0}, "method": {"name": "r²SCAN supercell, relaxed in a fixed cell", "program": "dft", "known_error": "In 25 pure metals the vacancy's energy was 0.3 eV from the measured one on average and up to 1.1 eV off, and five vacancies other than O's in compounds with a gap were 0.2 to 1.1 eV too low; no alloy or metallic compound was checked, and of magnetic compounds only two oxides, whose O vacancies were 0.3 and 0.9 eV too high."}, "notes": ["Only the neutral defect was calculated, though in a crystal with a gap a charged one may cost less.", "An element's sites are numbered in the order in which the structure lists them.", "The remaining notes are on the crystal's structure and ground state.", "r²SCAN puts Cu's and Ag's filled d levels too high, so such a compound's gap is typically 0.8 to 1.5 eV too narrow, and can close."], "caution": "Some of these results are doubtful; see the notes after them.", "values": {"formation_energy_with_its_atom_put_in_its_element_eV": null, "element_as": null, "change_of_net_moment_muB": null}, "structure": {"cell": {"a": 15.271, "b": 3.542, "c": 9.449, "beta": 127.24}, "sites": [["Ag", "4i", 0.1172, 0, 0.7261], ["V", "4i", 0.1461, 0, 0.15], ["V", "4i", 0.3663, 0, 0.5776], ["O", "2a", 0, 0, 0], ["O", "4i", 0.1652, 0, 0.4092], ["O", "4i", 0.1782, 0, 0.0172], ["O", "4i", 0.3187, 0, 0.3584], ["O", "4i", 0.3465, 0, 0.7819], ["O", "4i", 0.5005, 0, 0.3119]], "relaxed_in": "r²SCAN", "starting_structure": "a measured one from the Crystallography Open Database"}, "ground_state": {"method": "r²SCAN", "program": "dft", "energy_above_hull_meV_per_atom": 4, "magnetic_order": "none"}, "notes_on_the_results": {"notes": ["Those differ slightly, which adds to the error of any difference between the runs, and can by itself fail a check.", "Its energy isn't settled. Of the 54 atoms over 5.1 Å away, it moves 1 by more than the 0.5 Å that is allowed. The largest such move is Ag's 0.56 Å, so the supercell may be too small for it, or the crystal unstable. It changes the moments of atoms over 5.1 Å away by up to 0.3 μB, so either its own holes or electrons have settled far from it, or the whole supercell has turned magnetic. In a supercell of 102 atoms that repeats every 10.1 Å, the calculation gave 10.62 eV for the vacancy on V2, against bcc V (space group Im-3m). The cell's net moment changed by 1.02 μB. A lone vacancy's energy in this crystal may be very different, so nothing here counts as a value. A learned potential (PET-OMat) gave DFT its first guess. 18 further starting structures for DFT had a new bond or two between the vacancy's anions, or one anion moved into the empty site. Those gave no clearly lower form."]}, "run_times": {"this_property": ["The learned potential PET-OMat, relaxations of a supercell with a vacancy (101 atoms, 2 defect positions): 5.3 min on 16 vCPUs (AMD EPYC).", "r²SCAN relaxation in a fixed cell, 45 runs (8 k-points): from 85 s (101 atoms, 13 steps) to 19 min (101 atoms, spin-polarised, 13 steps) on 16 vCPUs, summing to 3.8 h.", "r²SCAN single point, 48 runs (101 atoms, spin-polarised): from 53 s (8 k-points) to 15 min (36 k-points) on 16 vCPUs, summing to 1.9 h.", "r²SCAN single point, 2 runs (17 atoms): 7 s (48 k-points) and 41 s (216 k-points) on 4 vCPUs.", "r²SCAN single point (101 atoms, 8 k-points, spin-polarised): 6.5 min on 16 vCPUs (Intel Xeon).", "Together these used 95 vCPU-hours.", "Its runs, timed or not, include those on the perfect crystal, but not any shared ones behind its element's energy."]}}